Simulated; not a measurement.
{"material": "amorphous SiO₂/largely crystalline HfO₂ with an oxide layer of 75% B and 25% La", "family": "dipole layers between amorphous silica and largely crystalline hafnia", "design": {"dopant": "B", "codopant": "La", "share": 25}, "added_cations_1e14_per_cm2": {"B": 5.44, "La": 1.81}, "method": "Learned potentials made this structure. NEP89 quenched the two films, and PET-MAD relaxed them, and then, with every mass set to 25 u, melted the middle of the stack at 5000 K, held it at 3200 K for 4.5 ps, cooled it to 1400 K in 9 ps and then to 100 K, and relaxed it. r²SCAN at 500 eV (PAW, Γ point, dipole correction) then relaxed it for up to 12 steps, towards 0.12 eV/Å. Atoms tagged 0 stayed where the potentials put them, and those tagged 2 moved as one body. The undoped stacks' and crystalline oxides' values were calculated beforehand in the DFT code, with the same PAW files. A threshold shift is the vacuum step of a blank, which is the same stack with a layer of HfO₂, less this stack's.", "check_against_measurements": "This method missed its check: for six elements, differences between mean shifts were 0.32 V off, where 0.25 was allowed and predicting no change gives 0.44. That supports a large change's direction, and not its size. The other quantities are unchecked.", "limits": "There is no silicon channel, gate metal or fixed charge, and the layer was put at the interface by hand. The potentials have no explicit long-range electrostatics. PET-MAD's energies favour large dipoles more than r²SCAN's do, so it probably exaggerates differences between layers. The slab's free faces can set its gap. The melt's height is fixed by an assumed volume for each oxide, which the added thickness mostly repeats.", "note": "This is one small glass. Its step scatters from glass to glass by 0.6 to 1.2 V, depending on the layer, so only the mean of many is a prediction. A state's shares are as the DFT code divides it among the atoms, and another division would give other shares.", "zero_of_the_shifts": "The blank only adds HfO₂ to HfO₂, which should shift nothing, yet its vacuum step lies 0.26 ± 0.05 V from that of the stack with no layer, for an unknown cause. So the zero of these shifts is unsure by about that much, and those from the blank were mostly more negative than the measured ones.", "threshold_shift_of_all_cells_V": {"mean": -0.348, "standard_error": 0.078, "cells": 126, "mean_from_the_stack_with_no_layer": -0.085}, "r2SCAN": {"vacuum_step_hafnia_less_silica_eV": -2.019, "slab_gap_eV": 3.932, "highest_filled_state_shares": {"Si": 0.01, "O": 0.94, "Hf": 0.01, "B": 0.02, "La": 0.0}, "lowest_empty_state_shares": {"Si": 0.0, "O": 0.4, "Hf": 0.6, "B": 0.0, "La": 0.0}, "threshold_shift_V": 0.646, "largest_force_left_eV_per_angstrom": 0.117, "dopants": {"B": {"effective_coordination_number": 2.97, "oxygen_bond_angstrom": 1.369, "share_of_its_oxygens_on_Si": 0.4, "share_of_its_oxygens_on_Hf": 0.4}, "La": {"effective_coordination_number": 5.19, "oxygen_bond_angstrom": 2.441, "share_of_its_oxygens_on_Si": 0.67, "share_of_its_oxygens_on_Hf": 0.33}}, "Si_O_Si_bridges": 42, "oxygens_on_one_Si": 12, "O_O_bonds": 0}, "structure_from_the_learned_potentials": {"cell_angstrom": [10.5, 10.5, 29.0], "elements": "Si Si Si O Si O Si O O O O Si Si Si Si O O Si O Si Si O O Si O Si O O Si O O Si O Si O Si Si O Si Si Si O O O O O O O O Si O O O O Si O O O O O O O O O O O O O O O O O O Hf Hf O O O O O O O O O Hf O O O O O O O O Hf O O O Hf O Hf O O Hf O Hf Hf Hf O O O Hf O O Hf Hf O O Hf O O Hf Hf O O O Hf Hf O O Hf Hf O Hf O O O O Hf Hf O O Hf O O B O La O B La O B B O O O O O B O O O O B", "tags": "10111100011101110101110110100110100001000111000001010100100100000101011121111211211122212221211122121122112222222211222211212111121121211212122111111111111111111111", "positions_angstrom": [[2.306, 6.53, 11.718], [4.583, 10.281, 6.303], [5.654, 5.99, 11.227], [9.095, 10.347, 12.398], [7.932, 0.868, 16.289], [5.462, 2.249, 11.535], [7.96, 3.932, 8.688], [3.571, 0.845, 5.545], [2.392, 4.998, 7.807], [9.405, 4.647, 12.507], [5.854, 6.847, 9.862], [8.491, 5.204, 11.304], [2.43, 1.911, 6.062], [2.321, 1.334, 11.297], [4.498, 3.12, 10.59], [3.047, 0.596, 10.032], [4.439, 0.126, 7.906], [9.022, 3.422, 13.521], [9.932, 1.533, 7.561], [6.11, 2.148, 13.022], [7.833, 10.27, 13.49], [5.091, 6.891, 12.424], [4.771, 2.489, 9.083], [9.873, 10.405, 10.93], [4.826, 4.671, 10.767], [3.667, 1.329, 8.707], [2.816, 6.365, 10.14], [2.744, 3.464, 5.633], [8.448, 7.494, 6.859], [3.013, 7.948, 12.179], [2.61, 1.232, 12.878], [3.612, 7.319, 6.59], [0.733, 6.922, 12.029], [7.721, 10.218, 6.121], [0.664, 5.128, 5.941], [2.115, 6.365, 8.638], [6.062, 6.389, 8.328], [8.557, 0.423, 14.851], [2.249, 4.91, 6.182], [8.604, 1.15, 8.415], [9.87, 1.815, 5.957], [7.618, 2.766, 13.01], [10.142, 8.91, 10.36], [8.9, 6.542, 10.489], [9.361, 3.34, 5.62], [0.924, 1.578, 5.492], [7.606, 2.42, 8.23], [9.434, 7.773, 8.137], [8.337, 8.736, 5.819], [9.916, 7.445, 9.628], [4.711, 6.505, 7.468], [2.89, 2.878, 10.978], [7.852, 10.403, 7.734], [6.466, 0.534, 13.182], [9.651, 4.77, 6.363], [9.295, 4.494, 7.936], [0.622, 6.47, 9.228], [6.132, 10.405, 5.776], [3.072, 6.178, 5.533], [5.063, 2.777, 14.061], [4.128, 8.732, 6.003], [7.008, 7.414, 7.553], [8.808, 6.131, 6.029], [6.715, 4.896, 8.318], [2.352, 7.602, 7.599], [6.595, 0.126, 16.781], [8.712, 0.802, 5.378], [0.762, 0.726, 11.229], [2.51, 1.845, 7.689], [8.965, 0.786, 9.936], [7.026, 5.49, 11.89], [8.331, 3.969, 10.245], [8.725, 1.678, 23.549], [3.552, 6.975, 19.511], [8.678, 10.36, 19.444], [4.694, 5.038, 19.982], [4.601, 3.389, 17.856], [8.694, 3.429, 21.594], [5.131, 6.827, 18.219], [2.21, 7.369, 16.709], [1.04, 8.664, 23.622], [2.005, 5.084, 16.163], [7.747, 8.434, 18.572], [2.309, 5.406, 19.145], [4.849, 5.166, 22.079], [8.728, 8.67, 23.558], [8.692, 10.417, 21.602], [1.753, 3.108, 18.351], [5.969, 3.419, 21.782], [3.479, 1.67, 23.561], [8.697, 6.928, 21.593], [8.988, 7.931, 15.544], [0.724, 6.922, 21.793], [3.352, 3.51, 19.448], [4.353, 1.694, 19.87], [9.869, 3.459, 17.737], [3.48, 8.661, 23.549], [7.438, 6.919, 23.175], [7.644, 5.472, 19.224], [10.105, 5.174, 22.08], [7.531, 8.731, 13.825], [0.84, 8.084, 14.207], [7.433, 3.424, 23.175], [3.445, 6.9, 21.601], [9.0, 6.996, 19.341], [3.107, 10.186, 19.509], [10.105, 8.669, 22.092], [3.439, 10.423, 21.604], [3.44, 3.41, 21.595], [3.478, 5.157, 23.555], [10.105, 1.672, 22.087], [1.038, 1.672, 23.617], [1.035, 5.172, 23.613], [7.436, 10.421, 23.183], [5.838, 8.869, 17.973], [10.081, 5.139, 19.883], [0.717, 3.422, 21.796], [2.189, 10.417, 23.192], [6.289, 8.667, 23.606], [0.718, 10.419, 21.809], [8.758, 3.533, 19.448], [5.995, 4.961, 18.216], [6.284, 5.17, 23.604], [9.576, 1.676, 19.926], [8.725, 5.178, 23.546], [0.817, 4.929, 17.891], [5.671, 1.555, 18.183], [4.79, 8.701, 19.934], [6.92, 3.042, 18.906], [2.188, 6.914, 23.186], [0.385, 8.14, 16.214], [2.259, 8.418, 19.355], [4.848, 1.671, 22.085], [6.782, 0.294, 19.307], [6.286, 1.677, 23.608], [9.305, 7.331, 13.254], [7.354, 2.406, 16.25], [4.856, 8.665, 22.082], [0.626, 1.566, 17.43], [5.964, 10.42, 21.798], [0.61, 10.05, 16.389], [2.189, 3.418, 23.183], [5.97, 6.916, 21.784], [9.847, 8.75, 19.995], [4.57, 7.637, 15.298], [2.649, 5.281, 12.676], [2.893, 3.535, 14.112], [9.058, 0.736, 17.483], [4.131, 7.732, 12.904], [0.765, 0.463, 14.109], [4.376, 10.405, 17.96], [7.65, 3.745, 15.893], [8.589, 7.943, 14.263], [4.266, 8.282, 14.136], [10.227, 6.731, 17.741], [1.536, 0.595, 18.854], [3.968, 6.342, 15.502], [1.518, 1.994, 15.733], [2.735, 6.273, 16.109], [8.635, 4.029, 15.0], [5.37, 8.238, 16.175], [10.282, 2.449, 13.592], [6.927, 4.705, 16.496], [0.172, 7.425, 13.177]]}, "structure_after_r2SCAN": {"cell_angstrom": [10.5, 10.5, 29.0], "elements": "Si Si Si O Si O Si O O O O Si Si Si Si O O Si O Si Si O O Si O Si O O Si O O Si O Si O Si Si O Si Si Si O O O O O O O O Si O O O O Si O O O O O O O O O O O O O O O O O O Hf Hf O O O O O O O O O Hf O O O O O O O O Hf O O O Hf O Hf O O Hf O Hf Hf Hf O O O Hf O O Hf Hf O O Hf O O Hf Hf O O O Hf Hf O O Hf Hf O Hf O O O O Hf Hf O O Hf O O B O La O B La O B B O O O O O B O O O O B", "tags": "10111100011101110101110110100110100001000111000001010100100100000101011121111211211122212221211122121122112222222211222211212111121121211212122111111111111111111111", "positions_angstrom": [[2.419, 6.561, 11.682], [4.583, 10.281, 6.303], [5.758, 5.966, 11.251], [9.258, 10.284, 12.339], [8.298, 0.893, 16.185], [5.735, 2.215, 11.428], [7.96, 3.932, 8.688], [3.571, 0.845, 5.545], [2.392, 4.998, 7.807], [9.598, 4.656, 12.376], [5.901, 6.818, 9.878], [8.574, 5.224, 11.276], [2.43, 1.911, 6.062], [2.446, 1.273, 11.314], [4.648, 3.08, 10.61], [3.11, 0.564, 10.023], [4.439, 0.126, 7.906], [9.313, 3.406, 13.381], [9.932, 1.533, 7.561], [6.361, 2.145, 12.93], [8.034, 10.243, 13.443], [5.183, 6.878, 12.429], [4.771, 2.489, 9.083], [9.994, 10.409, 10.868], [4.931, 4.633, 10.833], [3.667, 1.329, 8.707], [2.874, 6.385, 10.1], [2.744, 3.464, 5.633], [8.448, 7.494, 6.859], [3.139, 7.977, 12.146], [2.813, 1.04, 12.854], [3.612, 7.319, 6.59], [0.847, 6.961, 11.965], [7.721, 10.218, 6.121], [0.664, 5.128, 5.941], [2.115, 6.365, 8.638], [6.062, 6.389, 8.328], [8.853, 0.416, 14.741], [2.249, 4.91, 6.182], [8.604, 1.15, 8.415], [9.87, 1.815, 5.957], [7.878, 2.746, 12.959], [10.279, 8.929, 10.285], [8.934, 6.594, 10.496], [9.361, 3.34, 5.62], [0.924, 1.578, 5.492], [7.606, 2.42, 8.23], [9.434, 7.773, 8.137], [8.337, 8.736, 5.819], [9.958, 7.459, 9.61], [4.711, 6.505, 7.468], [3.072, 2.818, 11.121], [7.852, 10.403, 7.734], [6.686, 0.534, 13.144], [9.651, 4.77, 6.363], [9.295, 4.494, 7.936], [0.63, 6.442, 9.225], [6.132, 10.405, 5.776], [3.072, 6.178, 5.533], [5.286, 2.784, 13.927], [4.128, 8.732, 6.003], [7.008, 7.414, 7.553], [8.808, 6.131, 6.029], [6.715, 4.896, 8.318], [2.352, 7.602, 7.599], [6.984, 0.121, 16.676], [8.712, 0.802, 5.378], [0.872, 0.73, 11.209], [2.51, 1.845, 7.689], [9.033, 0.787, 9.923], [7.136, 5.496, 11.932], [8.342, 3.99, 10.237], [9.168, 1.657, 23.403], [3.988, 6.952, 19.366], [9.09, 10.345, 19.312], [5.119, 5.02, 19.848], [5.01, 3.378, 17.729], [9.138, 3.407, 21.449], [5.558, 6.808, 18.072], [2.506, 7.348, 16.507], [1.483, 8.643, 23.477], [2.402, 5.049, 16.021], [8.16, 8.439, 18.458], [2.746, 5.394, 18.984], [5.292, 5.145, 21.933], [9.171, 8.649, 23.413], [9.135, 10.396, 21.457], [2.15, 3.103, 18.233], [6.412, 3.398, 21.637], [3.922, 1.649, 23.415], [9.141, 6.907, 21.448], [9.228, 7.962, 15.55], [1.168, 6.901, 21.648], [3.766, 3.493, 19.304], [4.782, 1.682, 19.741], [10.265, 3.462, 17.609], [3.923, 8.64, 23.403], [7.882, 6.898, 23.03], [8.066, 5.454, 19.106], [10.548, 5.153, 21.934], [7.727, 8.728, 13.85], [0.999, 8.114, 14.117], [7.876, 3.402, 23.029], [3.889, 6.878, 21.455], [9.404, 6.986, 19.209], [3.537, 10.166, 19.371], [10.548, 8.648, 21.946], [3.882, 10.402, 21.458], [3.883, 3.389, 21.45], [3.921, 5.136, 23.409], [10.548, 1.65, 21.942], [1.481, 1.651, 23.472], [1.478, 5.151, 23.467], [7.879, 10.4, 23.037], [6.246, 8.846, 17.815], [10.515, 5.124, 19.754], [1.16, 3.4, 21.651], [2.633, 10.396, 23.047], [6.732, 8.646, 23.461], [1.161, 10.398, 21.663], [9.179, 3.526, 19.313], [6.418, 4.944, 18.09], [6.727, 5.149, 23.459], [10.024, 1.659, 19.778], [9.168, 5.157, 23.4], [1.232, 4.914, 17.753], [6.083, 1.551, 18.066], [5.232, 8.672, 19.795], [7.333, 3.044, 18.786], [2.631, 6.892, 23.04], [0.672, 8.131, 16.127], [2.706, 8.395, 19.203], [5.291, 1.65, 21.939], [7.214, 0.313, 19.196], [6.729, 1.655, 23.462], [9.452, 7.27, 13.278], [7.703, 2.417, 16.132], [5.299, 8.644, 21.937], [0.999, 1.555, 17.342], [6.407, 10.399, 21.653], [0.927, 10.028, 16.342], [2.632, 3.396, 23.038], [6.414, 6.895, 21.638], [10.278, 8.731, 19.852], [4.882, 7.678, 15.177], [2.754, 5.327, 12.649], [3.082, 3.489, 13.959], [9.427, 0.77, 17.364], [4.261, 7.771, 12.872], [0.952, 0.408, 14.033], [4.8, 10.382, 17.831], [8.033, 3.749, 15.768], [8.78, 7.933, 14.286], [4.452, 8.37, 14.077], [10.593, 6.687, 17.61], [1.991, 0.597, 18.739], [4.331, 6.37, 15.369], [1.78, 1.99, 15.62], [3.092, 6.264, 15.938], [9.023, 4.007, 14.883], [5.741, 8.251, 16.023], [10.589, 2.457, 13.407], [7.332, 4.725, 16.37], [0.302, 7.42, 13.127]]}, "run_times": ["melt and quench of 2 cells with the learned potential PET-MAD, 64 runs (164 atoms): 2,804 to 8,060 s each on 4 vCPUs (AMD EPYC, Intel Xeon).", "r²SCAN relaxation, 128 runs (164 atoms): 140 to 1,223 s each on 16 vCPUs (AMD EPYC, Intel Xeon).", "HSE06 single point, 4 runs (164 atoms): 433 to 554 s each on 16 vCPUs (AMD EPYC)."]}